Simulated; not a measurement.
{"formula": "KTaB2O6", "space_group": "Pmn2_1", "property": "relaxed structure and formation energy", "method": {"name": "r²SCAN", "program": "dft", "known_error": "On oxides and halides in our tests, it missed measured formation enthalpies by 0.07 eV per atom and volumes by 1% on average. Its competing phases and elements may have used any of our builds. Put on one zero, their energies agreed within 0.13 meV per atom in nine of ten, but about one magnetic run in fifty ended in another state."}, "notes": ["The values with spin–orbit coupling rest on a further run, with no atom moved. All the others leave it out.", "The hull is built from a list of measured and predicted phases of these elements, in the same method. Most of those were relaxed by a learned potential and then loosely by DFT, which in a few left the potential's cell as it was.", "In our tests the cohesive energies of 22 transition metals missed by 0.4 eV per atom on average, and a compound carries its elements' errors in proportion.", "A label such as O1 counts that element's sites, in the structure's order.", "The formation energy is relative to bcc K, bcc Ta, α-rhombohedral B and O₂ molecules.", "Our list of phases has no other structure of this formula, so none was compared.", "In a wide-gap oxide of Ti, V, Nb, Ta, Mo or W, the gap in r²SCAN is typically 0 to 15% below the measured edge of absorption, by our tests."], "caution": "Some of these results are doubtful; see the notes after them.", "values": {"formation_energy_eV_per_atom": -2.771, "energy_above_hull_meV_per_atom": 13, "cohesive_energy_eV_per_atom": 6.59, "band_gap_eV": 4.25, "gap_is_direct": false, "least_direct_gap_eV": 4.48, "density_g_per_cm3": 4.16, "volume_Å3_per_atom": 13.48, "magnetic_order": "none", "formation_energy_with_spin_orbit_eV_per_atom": -2.77, "band_gap_with_spin_orbit_eV": 4.18, "least_direct_gap_with_spin_orbit_eV": 4.41, "dimensions_of_bonding": 3, "is_polar": true, "nearest_neighbours_Å": {"B–O": 1.35, "Ta–O": 1.84, "K–O": 2.84}, "neighbours": {"K": "8 O at 2.84 to 3.38 Å [2 more O at 3.58 Å]", "Ta": "6 O at 1.84 to 2.07 Å [TaO₆ octahedron, uneven bonds, angles 84 to 95°]", "B": "3 O (2 at 1.35 and 1 at 1.40 Å)", "O1": "2 B at 1.40 Å (124° apart) and 2 K at 2.99 and 3.07 Å", "O2": "2 Ta at 1.84 and 2.07 Å (180° apart)", "O3": "1 B at 1.35 Å, 1 Ta at 2.02 Å (B–O–Ta 129°) and 2 K at 2.84 and 3.38 Å", "O4": "1 B at 1.35 Å, 1 Ta at 1.96 Å (B–O–Ta 155°) and 1 K at 2.97 Å"}, "shortest_distances_of_other_pairs_Å": {"K–B": 3.49, "K–Ta": 3.81, "K–K": 3.91, "Ta–Ta": 3.91}, "lowest_mixture_of_other_formulas": [{"formula": "K3Ta3O6(BO3)2", "space_group": "P-62m", "share_of_atoms": 0.452, "formation_energy_eV_per_atom": -2.869, "structure_is_from": "the Materials Project"}, {"formula": "K5B19O31", "space_group": "C2/c", "share_of_atoms": 0.355, "formation_energy_eV_per_atom": -2.596, "structure_is_from": "the Materials Project"}, {"formula": "TaBO4", "space_group": "I4_1/amd", "share_of_atoms": 0.194, "formation_energy_eV_per_atom": -2.931, "structure_is_from": "the Materials Project"}], "energy_above_that_mixture_meV_per_atom": 13}, "structure": {"cell": {"a": 7.429, "b": 3.91, "c": 9.285}, "sites": [["K", "2a", 0, 0.0279, 0], ["Ta", "2a", 0, 0.3125, 0.3923], ["B", "4b", 0.1661, 0.5156, 0.6808], ["O", "2a", 0, 0.5433, 0.7513], ["O", "2a", 0, 0.8414, 0.3929], ["O", "4b", 0.1833, 0.3617, 0.5509], ["O", "4b", 0.191, 0.3407, 0.2478]], "relaxed_in": "r²SCAN", "before_relaxation": {"source": "a calculated one from the Materials Project", "space_group": "Pmn2_1", "cell": {"a": 7.496, "b": 3.956, "c": 9.472}, "sites": [["K", "2a", 0, 0.0238, 0], ["Ta", "2a", 0, 0.3246, 0.3999], ["B", "4b", 0.1664, 0.5189, 0.6872], ["O", "2a", 0, 0.5474, 0.7559], ["O", "2a", 0, 0.8549, 0.4018], ["O", "4b", 0.1841, 0.3769, 0.5569], ["O", "4b", 0.1907, 0.3517, 0.2576]]}}, "notes_on_the_results": {"notes": ["A learned potential took the relaxation's first steps, and DFT finished it. Its relaxation looked for no distortion of lower symmetry, except any that an order of spins or orbitals brings. A separate calculation of its harmonic phonons, in the same method, gave an imaginary mode. That may mean that the crystal would distort at 0 K. These values are for the structure as given.", "Through its 6 O, Ta shares corners with 2 Ta (Ta–O–Ta 180°) and 4 B. Through its 3 O, B shares corners with 2 Ta and 1 B (B–O–B 124°). That count leaves out K.", "The relaxed crystal is itself among the listed phases, one from the Materials Project, and the Materials Project or the COD lists a sample in its space group.", "No moments survive from a start with parallel spins.", "The band gap is indirect, from the zone-boundary point k = (0, 0.5, 0) to Γ. The least direct gap lies at Γ. Here k is in the reciprocal axes of the conventional cell."]}, "run_times": {"relaxation_and_ground_state": ["r²SCAN single point, 3 runs (20 atoms): from 8 s (45 k-points) to 35 s (144 k-points) on 4 vCPUs, summing to 59 s.", "r²SCAN relaxation (20 atoms, 40 k-points, 6 steps): 28 s on 4 vCPUs (Intel Xeon 6975P-C).", "r²SCAN single point with band energies, 3 runs (20 atoms, 40 k-points): from 9 s (bands at 10 k-points) to 29 s (bands at 64 k-points) on 4 vCPUs, summing to 53 s.", "r²SCAN+SOC single point with band energies (20 atoms, 45 k-points, bands at 12 k-points): 38 s on 4 vCPUs (AMD EPYC 9R45).", "Together these used 12 vCPU-minutes."]}}